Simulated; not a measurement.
{"formula": "CoNiAs", "space_group": "Amm2", "property": "phonon-limited electrical resistivity", "method": {"name": "An attempt at harmonic phonons and their coupling to each spin's electrons by linear response in PBEsol, without spin–orbit coupling", "program": "dft", "known_error": "It leaves out magnons and disorder of the spins, and in our tests it gave 0.24 to 0.79 times the measured resistivities of seven magnets that are ordered at 300 K, and Fe's current a polarisation of 21%, against 77% measured in a film (arXiv:2412.20531)."}, "notes": ["It's in PBEsol since we don't run r²SCAN's linear response on magnets.", "The remaining notes are on the crystal's structure and ground state.", "r²SCAN puts the magnetic metals Cr, Fe and Co too low in energy beside many of their compounds, so one that has been made can seem unstable, most of all where that element is among its competing phases.", "r²SCAN can give a metal moments that are too large, or that the real one lacks, and can choose the wrong order."], "caution": "The crystal's structure or ground state is in some doubt; see the notes after the results.", "values": {"resistivity_300K_microohm_cm": null}, "structure": {"cell": {"a": 3.513, "b": 10.289, "c": 6.078}, "sites": [["Co", "2a", 0, 0, 0], ["Co", "4d", 0, 0.208, 0.4221], ["Ni", "2b", 0.5, 0, 0.3503], ["Ni", "4e", 0.5, 0.126, 0.7366], ["As", "2a", 0, 0, 0.6028], ["As", "4e", 0.5, 0.1673, 0.1098]], "relaxed_in": "r²SCAN", "starting_structure": "a calculated one from the Materials Project"}, "ground_state": {"method": "r²SCAN", "program": "dft", "energy_above_hull_meV_per_atom": 112, "magnetic_order": "antiferromagnetic"}, "notes_on_the_results": {"notes": ["No value is given. PBEsol loses its moments, so the response would be of another state than the ground state's. Either state may be the real one.", "The remaining notes are on the crystal's structure and ground state.", "The crystal's relaxation began in space group P-62m with 9 atoms in the primitive cell, and didn't keep that symmetry.", "Another structure of this formula, one from OQMD in space group P4/nmm, lies 40 meV per atom below the crystal."]}, "run_times": {"this_property": ["PBEsol single point, 2 runs (18 atoms): 45 s (480 k-points) and 56 s (48 k-points, spin-polarised) on 4 vCPUs.", "PBEsol single point (18 atoms, 480 k-points, spin-polarised): 44 s on 16 vCPUs (Intel Xeon).", "PBEsol relaxation (18 atoms, 192 k-points, spin-polarised, 7 steps): 84 s on 16 vCPUs (Intel Xeon).", "Together these used 41 vCPU-minutes."]}}